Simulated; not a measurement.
{"formula": "BiAuO3", "space_group": "Pnma", "property": "one free layer's structure and bands, and the energy to peel it off the crystal", "method": {"name": "r²SCAN+rVV10, with HSE06 for the gap that is marked so", "program": "dft", "known_error": "In our tests its exfoliation energies lay within the wide scatter of measurements for three crystals and 35% under the one measurement for a fourth, the gaps of 11 monolayers were on average a fifth narrower than tunnelling spectra give on a substrate (which itself narrows them), and the ionisation energies of three dichalcogenides were within 0.15 eV of the usual values on a substrate, so that with the narrow gaps their affinities came out 0.4 to 0.6 eV too large, while wide-gap BN's ionisation energy was 1.5 eV too small. Those tests were all without HSE06."}, "notes": ["X lies along the layer's a, and Y along its b.", "The layer's other figures leave out spin–orbit coupling.", "The layer was relaxed with about 14 Å of vacuum between its images, keeping its symmetry, and wasn't tested for distortions or unstable vibrations. Its cell is converged to about 0.3% by its stress, with any steps made between relaxations in fixed cells.", "The space group and the ground state are the bulk crystal's, as are the sizes of the errors in the later notes, though their warnings about the method hold for the layer too.", "The remaining notes are on the crystal's structure and ground state.", "In our tests on compounds of Rh, Ir, Pd, Pt or Au with oxygen or a halogen, the gap in r²SCAN+rVV10 was typically 30 to 50% narrower than HSE06's, which may itself be too wide."], "caution": "Some of these results are doubtful; see the notes after them.", "structure": {"free_layer": {"layer_group_in_its_standard_setting": "p2_1/m11", "cell": {"a": 5.722, "b": 6.89, "gamma": 90.0}, "columns": ["element", "x", "y", "height_Å"], "atoms": [["Bi", 0.0009, 0.25, -0.673], ["Bi", 0.999, 0.75, 0.673], ["Au", 0.5, 0.0, 0.0], ["Au", 0.5, 0.5, 0.0], ["O", 0.8157, 0.5525, -0.719], ["O", 0.8157, 0.9475, -0.719], ["O", 0.3426, 0.75, -0.474], ["O", 0.6574, 0.25, 0.474], ["O", 0.1843, 0.0525, 0.719], ["O", 0.1843, 0.4475, 0.719]], "relaxed_in": "r²SCAN+rVV10"}, "bulk_crystal": {"cell": {"a": 7.458, "b": 6.935, "c": 5.59}, "sites": [["Bi", "4c", 0.0915, 0.25, 0.4824], ["Au", "4a", 0, 0, 0], ["O", "4c", 0.4291, 0.25, 0.657], ["O", "8d", 0.1212, 0.5467, 0.6875]], "relaxed_in": "r²SCAN+rVV10", "starting_structure": "a calculated one from the Alexandria database"}}, "values": {"exfoliation_energy_meV_per_Å2": 46.7, "exfoliation_energy_meV_per_atom": 181, "layer_band_gap_eV": 1.33, "layer_gap_is_direct": true, "layer_valence_top_at": "X", "layer_conduction_bottom_at": "X", "layer_band_gap_hse06_eV": 2.25, "layer_band_gap_with_spin_orbit_eV": 1.33, "layer_ionisation_energy_eV": 5.84, "layer_electron_affinity_eV": 4.52, "layer_magnetic_order": "none", "layer_thickness_between_outermost_nuclei_Å": 1.44, "layer_strain_when_freed_percent": {"least": -0.7, "greatest": 2.4}, "layer_spacing_in_the_crystal_Å": 3.73, "shortest_contact_between_layers_Å": 2.7}, "ground_state": {"method": "r²SCAN+rVV10", "program": "dft", "energy_above_hull_meV_per_atom": 40, "magnetic_order": "none"}, "notes_on_the_results": {"notes": ["Where the edges lie is less sure than the gap, since other valleys may come close.", "In HSE06, by the DFT code, at the same positions and without spin–orbit coupling, the layer's gap is 2.25 eV, direct or nearly so. The crystal's gap in HSE06 is 2.02 eV.", "In the DFT code's r²SCAN+rVV10, the layer's gap is 1.33 eV with spin–orbit coupling and 1.33 eV without.", "The shortest contact between the crystal's layers is Bi–O, which may be partly a chemical bond, unlike those in the van der Waals crystals of our tests.", "The longer bonds between the layers would make the crystal count as three-dimensional if all were about 0.1 Å shorter, so calling it layered says little about how firmly the layers hold.", "The remaining notes are on the crystal's structure and ground state.", "Another structure of this formula, one built by analogy with a form of LaAuO₃, in space group Pbcm, lies 34 meV per atom below the crystal."]}, "run_times": {"this_property": ["r²SCAN+rVV10 single point, 10 runs: from 8 s (10 atoms, 12 k-points, cell with vacuum) to 43 s (20 atoms, 4×4×4 k-mesh) on 4 vCPUs, summing to 3.7 min.", "r²SCAN+rVV10 relaxation in a fixed cell, 5 runs (10 atoms, 16 k-points, cell with vacuum): from 14 s to 49 s (both of those: 5 steps) on 4 vCPUs, summing to 2.3 min.", "r²SCAN+rVV10 single point with band energies, 6 runs (10 atoms, 16 k-points, cell with vacuum): from 9 s to 18 s (both of those: bands at 29 k-points) on 16 vCPUs, summing to 79 s.", "HSE06 single point with band energies (10 atoms, 30 k-points, bands at 2 k-points): 27 s on 32 vCPUs (AMD EPYC).", "HSE06 single point with band energies (20 atoms, 54 k-points, bands at 4 k-points): 35 s on 16 vCPUs (AMD EPYC).", "r²SCAN+rVV10+SOC single point with band energies (10 atoms, 12 k-points, bands at 12 k-points, cell with vacuum): 13 s on 16 vCPUs (AMD EPYC).", "Together these used 72 vCPU-minutes."]}}